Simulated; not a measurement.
{"formula": "MnSO4·4H2O", "space_group": "P2_1/c", "property": "orbital make-up of the electronic states", "method": {"name": "r²SCAN+U+rVV10 (U = 1.7 eV on Mn), with Löwdin's projections of the states", "program": "our DFT code", "known_error": "In our tests on eleven compounds of Cr to Ni, VASP's U, which acts on other orbitals than our DFT code's, gave the d states 1 to 9 points more of the valence edge, in one made the lowest empty state another band's, and moved the d states' centre up by up to 0.4 eV and the anion's p down by up to 0.6 in the five where those were compared, while another choice of orbitals often changes a share by 10 to 60% of itself."}, "notes": ["Our DFT code projects the states on free atoms' orbitals, made orthogonal by Löwdin's method, and our own script averages over energy, so counts and shares are approximate.", "A shell's centre is the mean energy of the middle 80% of its filled states, over all its element's atoms, and its marks are the means around their 10% and 90% points. Its count includes its share of the bonds, so a formally empty shell has one too.", "What a shell has below the lowest energy that is counted, as in the 2s bands of N, O and F, is left out, so its count can be short.", "Energies are from the valence-band top, and states are counted down to −12 eV. A shell may have gaps between its marks, so its centre is a mean and needn't be a level. Weight in a distant band can pull a mark far out, and the centre too.", "The U lowers the filled states of the shell that it acts on and raises the empty ones, so these figures depend on its size.", "The shares of the highest filled and the lowest empty state are means over any states that are degenerate with them. Those within 0.3 eV can differ, since a flatter band nearby can outweigh that state.", "The remaining notes are on the crystal's structure and ground state.", "In our tests on oxides of divalent Mn or Ni, the gap in r²SCAN with a U was mostly too narrow, by up to 1.8 eV.", "r²SCAN+U+rVV10 can choose the wrong magnetic order, or give one to a crystal that really has none."], "caution": "Some of these results are doubtful; see the notes after them.", "values": {"filled_shells": {"Mn 3d": {"electrons_per_atom": 5.2, "centre_eV": -1.79, "lower_mark_eV": -4.8, "upper_mark_eV": -0.1}, "H 1s": {"electrons_per_atom": 0.4, "centre_eV": -8.09, "lower_mark_eV": -9.2, "upper_mark_eV": -5.3}, "S 3p": {"electrons_per_atom": 1.2, "centre_eV": -7.27, "lower_mark_eV": -8.6, "upper_mark_eV": -5.0}, "O 2p": {"electrons_per_atom": 5.0, "centre_eV": -4.53, "lower_mark_eV": -8.4, "upper_mark_eV": -1.8}}, "shares_within_0.3_eV_of_the_valence_band_top_percent": {"Mn 3d": 62, "O 2p": 33, "H 1s": 1, "the rest": 5}, "shares_within_0.3_eV_of_the_conduction_band_bottom_percent": {"H 1s": 38, "O 2p": 3, "the rest": 58}, "shares_of_the_highest_filled_state_percent": {"Mn 3d": 60, "O 2p": 36, "the rest": 4}, "shares_of_the_lowest_empty_state_percent": {"H 1s": 38, "O 2p": 2, "the rest": 60}}, "structure": {"cell": {"a": 5.823, "b": 13.711, "c": 9.819, "beta": 125.92}, "sites": [["Mn", "4e", 0.1517, 0.103, 0.2161], ["H", "4e", -0.0429, 0.235, 0.7845], ["H", "4e", 0.0979, 0.0872, 0.4792], ["H", "4e", 0.1311, 0.1902, 0.7235], ["H", "4e", 0.1346, 0.5197, 0.1674], ["H", "4e", 0.4202, 0.1034, 0.0499], ["H", "4e", 0.3577, 0.597, 0.9399], ["H", "4e", 0.33, 0.6833, 0.0348], ["H", "4e", 0.4791, 0.1976, 0.1549], ["S", "4e", 0.3833, 0.6094, 0.6779], ["O", "4e", 0.0171, 0.5774, 0.1422], ["O", "4e", 0.0241, 0.2479, 0.7156], ["O", "4e", 0.2464, 0.5523, 0.7411], ["O", "4e", 0.2788, 0.5743, 0.5079], ["O", "4e", 0.3187, 0.7136, 0.675], ["O", "4e", 0.3039, 0.0943, 0.7077], ["O", "4e", 0.3342, 0.1488, 0.0835], ["O", "4e", 0.4285, 0.6224, 0.0512]], "relaxed_in": "r²SCAN+U+rVV10 (U = 1.7 eV on Mn)", "starting_structure": "a measured one from the Crystallography Open Database"}, "ground_state": {"method": "r²SCAN+U+rVV10", "program": "our DFT code", "energy_above_hull_meV_per_atom": 1, "magnetic_order": "antiferromagnetic", "kind_of_order_is_decided_in_this_method": false}, "notes_on_the_results": {"notes": ["The rest of the states lies in shells that aren't named, such as most elements' outer s, or in no orbital, as between the atoms. At the conduction-band bottom it is so large that the named shells are a poor description. Most metals' empty p shells aren't projected on, so their neighbours' counts and shares take in part of that weight.", "The remaining notes are on the crystal's structure and ground state.", "The magnetic order is undecided, since the lowest states are too close to rank with confidence.", "The gap depends on the order: in r²SCAN+U+rVV10 and on the same k-points, another state, with a net moment of 2.5 μB per formula unit, has a gap that is 0.09 eV narrower."]}, "run_times": {"this_property": ["Our DFT code, r²SCAN+U+rVV10 single point with density of states (72 atoms, 60 k-points, 280-point k-mesh for the density of states, spin-polarised): 16 min on 16 vCPUs (Intel Xeon)."]}}